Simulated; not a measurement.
{"capacitor": "A film of wurtzite Al₀.₆₇Sc₀.₃₃N (0001), 8 cation planes thick, at the polar bulk's lattice, between Pt(111) electrodes, with W in place of the metal of the electrode's first plane at the top face", "model": "It's a periodic stack at 0 K, which starts as one domain with abrupt, coherent interfaces, though the search may move their outermost anions. One slab of the electrode joins the film's top to the next image's bottom, which shorts the capacitor. The cell's area is 27.6 Å², each plane has 3 of the film's cations, and the electrodes are strained onto it. The alloy is one ordered arrangement, with the same composition in every layer, and its rarer cations in zigzag chains of neighbours across the film, so its gap can differ from a random alloy's. Unless a change is named, the film starts stoichiometric, in whole bilayers. Polarisation is counted from the flat, layered form's, so it points to the metal-polar face.", "method": "Plane-wave PAW DFT in VASP 6.6.1 at 520 eV, with 6 irreducible k-points, Gaussian smearing of 0.15 eV and no spin. For each face the learned potential PET-MAD proposed structures, from a basin-hopping search of the registry and the outermost atoms' places, at one orientation of the electrode. Where it found several low ones, they were ranked by three DFT steps each, in a film of 6 cation planes whose middle was held as in the bulk. The whole stack's atoms and its third cell vector were then relaxed in r²SCAN+rVV10, with PET-MAD proposing the steps. Every other method is a single point on that structure. A barrier is the distance from the Fermi level to the film's band edge, extrapolated to its outermost cations along the straight line of the electrostatic potential at its middle's atoms, whose slope is the field. In a polar (001) fluorite that line is fitted with a tail from each face, which falls to 31% a plane, so its field is the one that the middle would have without the faces' distortions. r²SCAN+rVV10's edges are those of a crystal that repeats the film's middle, on a Γ-centred mesh and without spin–orbit coupling. Each other method's edges are those, moved by its difference from r²SCAN+rVV10 in the bulk. r²SCAN+rVV10, PBEsol, LDA and RPBE, whose gaps are too small, are each self-consistent in the whole stack, as is TASK, whose gap is wider. The values with HSE06's edges keep r²SCAN+rVV10's potential and Fermi level in the stack. The polarisation is the Berry phase of the crystal that repeats the middle, and the displacement field adds the electrons' response to the film's field, by PBEsol's optical permittivity. A layer's offset is null where it lacks a fifth or more of the bulk's anions. A contact is a pair within 1.2 times the sum of its covalent radii, and isn't a bond where anions lie between two metals.", "known_errors": "These ideal interfaces miss our marks against measured ones, which are rough, oxidised and full of defects. Our 52 barriers with HSE06's edges are a mean of 0.6 eV (28%) off, counting three that we couldn't calculate as wholly wrong, and their changes between electrodes 0.47 eV (94%), with 71% of signs right. In GaN the Fermi level always came out too near the valence band, by up to 1.2 eV. In our own tests, HSE06 in the whole stack differed from its edges alone by a mean of 0.15 eV, and by up to 0.7 (25%). An electrode twice as thick moved two stacks' barriers by up to 0.07 eV (3%), and Quantum ESPRESSO matched VASP's PBEsol barriers to a mean of 0.01 eV (under 1%). The barriers' changes on switching also miss our mark. Eight are a mean of 0.7 eV (130%) from measured ones, which is worse than guessing no change. SrRuO₃'s screening length on BaTiO₃ is 2.1 and 3.4 times two measured ones. An electrode twice as thick moved two stacks' changes by 0.05 eV (14 and 10%). The four built-in voltages that we checked against measurements were a mean of 1.3 V (about 190%) off, and two had the wrong sign. These energies have no measured values to be checked against. Faces of nearly the same energy can have very different barriers, and the search can miss a lower one. Between HfO₂, Hf₀.₅Zr₀.₅O₂ and ZrO₂ on one electrode, beyond the usual shift between those films, 30% of the barriers differed by over 0.25 eV (14% of their mean), and the worst by 2.5 eV, which can reverse the change on switching. So such a difference may come from the face that was found, and not from the film or electrode.", "numerical_checks": {"polarised_upwards": "The relaxation took 4 DFT points, and left a largest force of 0.028 eV/Å. A single point with spin ended with no moment over 0.05 µB. A finer k-mesh moves PBEsol's barriers by up to 0.006 eV (0.2% of its gap), and the voltage across the film from -0.249 to -0.238 V (by 5%).", "polarised_downwards": "The relaxation took 5 DFT points, and left a largest force of 0.029 eV/Å. A single point with spin ended with moments of up to 0.33 µB, on Pt, and an energy 0.036 eV a cell lower. A finer k-mesh moves PBEsol's barriers by up to 0.007 eV (0.3% of its gap), and the voltage across the film from -1.464 to -1.451 V (by 1%). Spin moves r²SCAN+rVV10's barriers by up to 0.005 eV (0.2% of its gap), and the voltage across the film from -1.590 to -1.596 V (by 0%)."}, "the_film's_bulk": {"lattice": "stress-free", "atoms_in_its_cell": 12, "that_cell's_r²SCAN+rVV10_edges_A": [5.636, 5.657, 4.96], "angles_deg": [90.0, 90.0, 119.9], "gaps_eV": {"r²SCAN+rVV10": 3.28, "PBEsol": 2.8, "LDA": 2.75, "RPBE": 2.94, "TASK": 3.93, "HSE06": 4.2}, "the_polar_phase's_r²SCAN+rVV10_polarisation_across_the_film_uC_per_cm2": 106.3, "its_PBEsol_optical_permittivity": 5.7}, "the_electrodes": {"crystal": "fcc Pt", "face": "Pt(111)", "r²SCAN+rVV10_bulk_a_b_c_A": [3.935, 3.935, 3.935], "principal_strains_to_fit_the_film_percent": [1.8, 1.3], "atomic_planes": 5, "atoms_in_its_first_plane": {"Pt": 4}}, "on_switching": {"about": "Each polarity has its own lowest interfaces, so these include any change in their bonding or registry, which a real electrode may not follow. The effective screening length is ε₀ times the barrier's change over the displacement field's, and is negative where that bonding outweighs the imperfect screening.", "the_bottom_electrode": {"electron_barrier_with_the_polarisation_pointing_away_less_towards_it_eV": {"r²SCAN+rVV10": -0.46, "PBEsol": -0.45, "LDA": -0.43, "RPBE": -0.45, "TASK": -0.47, "the_methods_agree_in_sign": "yes", "PBEsol_on_a_finer_k-mesh": -0.46, "r²SCAN+rVV10_with_spin": -0.47}, "r²SCAN+rVV10_effective_screening_length_A": -0.018}, "the_top_electrode": {"electron_barrier_with_the_polarisation_pointing_away_less_towards_it_eV": {"r²SCAN+rVV10": -0.86, "PBEsol": -0.76, "LDA": -0.74, "RPBE": -0.79, "TASK": -0.94, "the_methods_agree_in_sign": "yes", "PBEsol_on_a_finer_k-mesh": -0.76, "r²SCAN+rVV10_with_spin": -0.86}, "r²SCAN+rVV10_effective_screening_length_A": -0.034}, "built-in_voltage_as_the_top's_electron_barrier_less_the_bottom's_interpolated_to_no_displacement_field_V": {"r²SCAN+rVV10": -0.89, "PBEsol": -0.82, "LDA": -0.81, "RPBE": -0.81, "TASK": -1.03, "the_methods_agree_in_sign": "yes"}, "mean_of_the_two_electron_barriers_upwards_less_downwards_eV": {"r²SCAN+rVV10": 0.2, "PBEsol": 0.15, "LDA": 0.15, "RPBE": 0.17, "TASK": 0.24, "the_methods_agree_in_sign": "yes"}, "energy_polarised_upwards_less_downwards_J_per_m2": {"r²SCAN+rVV10": 2.11, "PBEsol": 2.2, "LDA": 2.24, "RPBE": 2.08, "the_methods_agree_in_sign": "yes", "PBEsol_on_a_finer_k-mesh": 2.22, "r²SCAN+rVV10_with_spin": 2.13}, "r²SCAN+rVV10_voltage_on_the_top_electrode_that_would_make_both_equally_stable_to_first_order_V": -0.95}, "what_the_change_does": {"about": "These are against the same capacitor with no change. The changed face was searched afresh, so they include any change in its reconstruction or registry, which can outweigh a small change's own effect.", "without_the_change": "It stays polar, with 102% of the bulk's polarisation across its middle.", "polarised_upwards": {"outcome": "It stays polar, with 99% of the bulk's polarisation across its middle.", "shift_of_the_top's_electron_barrier_eV": {"r²SCAN+rVV10": -0.68, "PBEsol": -0.63, "LDA": -0.62, "RPBE": -0.61, "TASK": -0.8, "the_methods_agree_in_sign": "yes"}}, "polarised_downwards": {"outcome": "It stays polar, with 108% of the bulk's polarisation across its middle.", "shift_of_the_top's_electron_barrier_eV": {"r²SCAN+rVV10": -1.18, "PBEsol": -1.06, "LDA": -1.05, "RPBE": -1.08, "TASK": -1.37, "the_methods_agree_in_sign": "yes"}}}, "polarised_upwards": {"outcome": "It stays polar, with 99% of the bulk's polarisation across its middle.", "between_the_outermost_cation_planes_A": 17.39, "barriers_at_the_bottom_and_top_eV": {"HSE06's edges on r²SCAN+rVV10's line-up": {"for_electrons": [2.15, 1.88], "for_holes": [2.01, 2.28]}, "r²SCAN+rVV10": {"for_electrons": [1.81, 1.54], "for_holes": [1.43, 1.7]}, "PBEsol": {"for_electrons": [1.5, 1.25], "for_holes": [1.26, 1.51]}, "LDA": {"for_electrons": [1.47, 1.2], "for_holes": [1.24, 1.51]}, "RPBE": {"for_electrons": [1.6, 1.37], "for_holes": [1.3, 1.54]}, "TASK": {"for_electrons": [2.3, 1.93], "for_holes": [1.59, 1.96]}, "PBEsol_on_a_finer_k-mesh": {"for_electrons": [1.5, 1.26], "for_holes": [1.26, 1.5]}}, "upward_field_in_the_film_MV_per_cm": {"r²SCAN+rVV10": -1.6, "PBEsol": -1.4, "LDA": -1.5, "RPBE": -1.4, "TASK": -2.1}, "r²SCAN+rVV10_in_the_middle": {"upward_polarisation_of_its_structure_at_no_field_uC_per_cm2": 104.8, "upward_displacement_field_uC_per_cm2": 104.0, "strain_across_the_film_percent": -0.2}, "r²SCAN+rVV10_cation_planes_from_the_bottom": {"height_A": [0.0, 2.51, 4.99, 7.46, 9.94, 12.41, 14.88, 17.39], "cations'_offset_above_their_layer's_anions_A": [0.43, 0.5, 0.5, 0.49, 0.5, 0.49, 0.49, 0.54], "that_offset_in_the_bulk_A": [0.5, 0.5, 0.5, 0.5, 0.5, 0.5, 0.5, 0.5], "states_at_the_Fermi_level_per_eV_and_cation": [0.019, 0.0027, 0.0003, 7.6e-05, 0.00016, 0.00076, 0.0072, 0.034], "cations'_mean_Bader_charge_e": [2.23, 2.23, 2.23, 2.23, 2.23, 2.23, 2.23, 2.08]}, "r²SCAN+rVV10_interfaces": {"bottom": {"outermost_cations_to_the_electrode's_first_plane_A": 2.56, "that_plane's_buckling_A": 0.4, "outermost_non-metals'_heights_beyond_those_cations_A": {"N": [0.3, 0.49, 0.49]}, "contacts_from_the_film_to_the_electrode": [{"pair": "N–Pt", "per_nm2": 10.9, "shortest_and_mean_A": [2.09, 2.12]}, {"pair": "Sc–Pt", "per_nm2": 14.5, "shortest_and_mean_A": [2.65, 3.31]}, {"pair": "Al–Pt", "per_nm2": 21.7, "shortest_and_mean_A": [3.01, 3.04]}], "Bader_charge_of_the_electrode's_nearer_half_e_per_nm2": -0.01, "outermost_non-metals'_mean_Bader_charges_e": {"N": -1.82}, "search": "PET-MAD relaxed 192 structures, and DFT tried 4. In J/m² over the chosen one they had 0.00, 0.01, 0.24, 0.23 in r²SCAN+rVV10, roughly, and 0.00, 0.07, 0.19, 0.21 on PET-MAD."}, "top": {"outermost_cations_to_the_electrode's_first_plane_A": 2.64, "that_plane's_buckling_A": 0.2, "outermost_non-metals'_heights_beyond_those_cations_A": {"N": [-0.56, -0.56, -0.49]}, "contacts_from_the_film_to_the_electrode": [{"pair": "Sc–W", "per_nm2": 25.3, "shortest_and_mean_A": [2.81, 3.7]}, {"pair": "Al–W", "per_nm2": 21.7, "shortest_and_mean_A": [3.01, 3.06]}], "Bader_charge_of_the_electrode's_nearer_half_e_per_nm2": -3.0, "outermost_non-metals'_mean_Bader_charges_e": {"N": -2.21}, "search": "Of 192 structures relaxed on PET-MAD, no other was distinct and low enough to try in DFT."}}, "r²SCAN+rVV10_structure": {"formula": "N24Sc8Al16W4Pt16", "cell_A": [[5.636, 0.0, 0.0], [-2.818, 4.905, 0.0], [-2.227, 0.801, 31.579]], "atoms_x_y_z_A": "Pt 4.15 0.83 -4.87; Pt 2.84 3.26 -4.86; Pt 1.40 0.90 -4.84; Pt -0.02 3.32 -4.79; Pt 5.59 0.02 -2.82; Pt 4.28 2.33 -2.51; Pt 1.47 2.59 -2.50; Pt -0.21 4.88 -2.42; N -1.06 1.85 -0.49; N 1.76 3.06 -0.49; N 2.11 0.00 -0.30; Sc 5.59 0.00 -0.17; Al 0.01 3.24 0.08; Al 2.83 1.67 0.08; N 0.09 3.13 1.97; N 2.91 1.78 1.97; N 5.50 0.00 2.09; Sc 1.93 0.00 2.45; Al -0.94 1.67 2.53; Al 1.87 3.24 2.53; N -1.02 1.78 4.42; N 1.80 3.13 4.42; N 2.02 0.00 4.62; Sc 5.57 0.00 4.94; Al 0.02 3.23 5.01; Al 2.84 1.69 5.01; N 0.10 3.13 6.90; N 2.92 1.79 6.90; N 5.50 0.00 7.11; Sc 1.96 0.00 7.39; Al -0.95 1.69 7.49; Al 1.87 3.23 7.49; N -1.02 1.79 9.38; N 1.80 3.13 9.38; N 2.03 0.01 9.57; Sc 5.58 0.00 9.87; Al 0.02 3.23 9.97; Al 2.84 1.69 9.97; N 0.10 3.13 11.85; N 2.92 1.79 11.85; N 5.50 0.01 12.06; Sc 1.96 0.01 12.34; Al -0.95 1.70 12.45; Al 1.87 3.22 12.45; N -1.03 1.80 14.33; N 1.79 3.12 14.33; N 2.05 0.01 14.52; Sc 5.58 0.01 14.78; Al 0.02 3.23 14.93; Al 2.84 1.69 14.94; N 0.09 3.12 16.83; N 2.91 1.80 16.83; N 5.45 0.00 16.90; Sc 1.89 0.01 17.37; Al 1.87 3.26 17.40; Al -0.94 1.66 17.41; W 4.82 0.04 19.97; W 3.36 2.42 20.00; W 0.49 2.48 20.00; W 1.96 0.01 20.17; Pt 1.96 3.29 22.13; Pt -0.88 3.27 22.18; Pt 0.53 0.86 22.18; Pt 3.40 0.84 22.18; Pt 1.97 0.02 24.47; Pt 4.80 0.02 24.48; Pt 0.57 2.48 24.48; Pt 3.37 2.49 24.49"}}, "polarised_downwards": {"outcome": "It stays polar, with 108% of the bulk's polarisation across its middle.", "between_the_outermost_cation_planes_A": 17.54, "barriers_at_the_bottom_and_top_eV": {"HSE06's edges on r²SCAN+rVV10's line-up": {"for_electrons": [2.62, 1.03], "for_holes": [1.71, 3.3]}, "r²SCAN+rVV10": {"for_electrons": [2.28, 0.69], "for_holes": [1.14, 2.73]}, "PBEsol": {"for_electrons": [1.96, 0.49], "for_holes": [0.97, 2.43]}, "LDA": {"for_electrons": [1.9, 0.47], "for_holes": [0.98, 2.41]}, "RPBE": {"for_electrons": [2.05, 0.58], "for_holes": [1.02, 2.49]}, "TASK": {"for_electrons": [2.77, 0.99], "for_holes": [1.29, 3.07]}, "PBEsol_on_a_finer_k-mesh": {"for_electrons": [1.95, 0.5], "for_holes": [0.98, 2.43]}, "r²SCAN+rVV10_with_spin": {"for_electrons": [2.28, 0.69], "for_holes": [1.13, 2.73]}}, "upward_field_in_the_film_MV_per_cm": {"r²SCAN+rVV10": -9.1, "PBEsol": -8.3, "LDA": -8.2, "RPBE": -8.4, "TASK": -10.1}, "r²SCAN+rVV10_in_the_middle": {"upward_polarisation_of_its_structure_at_no_field_uC_per_cm2": -114.3, "upward_displacement_field_uC_per_cm2": -118.9, "strain_across_the_film_percent": 1.1}, "r²SCAN+rVV10_cation_planes_from_the_bottom": {"height_A": [0.0, 2.56, 5.05, 7.55, 10.06, 12.57, 15.06, 17.54], "cations'_offset_above_their_layer's_anions_A": [-0.6, -0.55, -0.54, -0.55, -0.55, -0.55, -0.54, -0.6], "that_offset_in_the_bulk_A": [-0.5, -0.5, -0.5, -0.5, -0.5, -0.5, -0.5, -0.5], "states_at_the_Fermi_level_per_eV_and_cation": [0.021, 0.0086, 0.00053, 0.00024, 4.6e-05, 0.00042, 0.0034, 0.034], "cations'_mean_Bader_charge_e": [2.18, 2.23, 2.23, 2.22, 2.22, 2.23, 2.23, 2.17]}, "r²SCAN+rVV10_interfaces": {"bottom": {"outermost_cations_to_the_electrode's_first_plane_A": 2.4, "that_plane's_buckling_A": 0.09, "outermost_non-metals'_heights_beyond_those_cations_A": {"N": [-0.65, -0.65, -0.51]}, "contacts_from_the_film_to_the_electrode": [{"pair": "Al–Pt", "per_nm2": 7.2, "shortest_and_mean_A": [2.5, 2.53]}, {"pair": "Sc–Pt", "per_nm2": 14.5, "shortest_and_mean_A": [2.7, 3.11]}], "Bader_charge_of_the_electrode's_nearer_half_e_per_nm2": -6.05, "outermost_non-metals'_mean_Bader_charges_e": {"N": -2.18}, "search": "PET-MAD relaxed 192 structures, and DFT tried 4. In J/m² over the chosen one they had 0.00, 0.02, 0.01, 0.26 in r²SCAN+rVV10, roughly, and 0.00, 0.01, 0.03, 0.30 on PET-MAD."}, "top": {"outermost_cations_to_the_electrode's_first_plane_A": 2.46, "that_plane's_buckling_A": 0.07, "outermost_non-metals'_heights_beyond_those_cations_A": {"N": [0.15, 0.79, 0.86]}, "contacts_from_the_film_to_the_electrode": [{"pair": "N–W", "per_nm2": 25.3, "shortest_and_mean_A": [2.27, 2.32]}, {"pair": "Al–W", "per_nm2": 14.5, "shortest_and_mean_A": [2.63, 2.85]}, {"pair": "Sc–W", "per_nm2": 14.5, "shortest_and_mean_A": [2.71, 3.2]}], "Bader_charge_of_the_electrode's_nearer_half_e_per_nm2": 4.25, "outermost_non-metals'_mean_Bader_charges_e": {"N": -2.0}, "search": "PET-MAD relaxed 192 structures, and DFT tried 3. In J/m² over the chosen one they had 0.00, 0.33, 0.41 in r²SCAN+rVV10, roughly, and 0.00, 0.26, 0.28 on PET-MAD."}}, "r²SCAN+rVV10_structure": {"formula": "N24Sc8Al16Pt16W4", "cell_A": [[5.636, 0.0, 0.0], [-2.818, 4.905, 0.0], [1.38, 1.817, 31.429]], "atoms_x_y_z_A": "Pt -1.76 3.91 -6.99; Pt 1.05 3.91 -6.99; Pt -0.36 1.46 -6.99; Pt 2.47 1.46 -6.95; Pt 1.05 0.64 -4.73; Pt -0.35 3.08 -4.72; Pt 2.48 3.09 -4.71; Pt 3.88 0.63 -4.70; Pt -0.37 4.70 -2.45; Pt 2.48 4.69 -2.42; Pt 1.06 2.24 -2.39; Pt 3.89 2.26 -2.36; Sc 0.82 4.88 -0.04; Al 3.71 3.21 0.01; Al 0.88 1.64 0.03; N -2.73 4.87 0.51; N 2.68 1.74 0.65; N -0.14 3.12 0.65; Al -0.08 3.21 2.52; Al 2.74 1.64 2.53; Sc 2.80 4.88 2.62; N 0.71 4.88 3.01; N 3.78 3.09 3.15; N 0.96 1.76 3.15; Al 3.70 3.19 5.02; Al 0.88 1.66 5.02; Sc 0.80 4.88 5.12; N -2.74 4.88 5.47; N 2.65 1.76 5.66; N -0.16 3.09 5.66; Al 2.73 1.66 7.53; Al -0.08 3.19 7.53; Sc 2.83 4.88 7.58; N 0.73 4.88 7.96; N 3.78 3.10 8.17; N 0.96 1.75 8.17; Al 3.70 3.20 10.04; Al 0.88 1.65 10.05; Sc 0.81 4.88 10.08; N -2.75 4.88 10.52; N 2.67 1.74 10.66; N -0.15 3.11 10.66; Al 2.74 1.64 12.52; Al -0.08 3.21 12.52; Sc 2.79 4.88 12.66; N 0.70 4.88 13.04; N 3.78 3.08 13.15; N 0.96 1.78 13.15; Al 0.88 1.67 15.00; Al 3.70 3.18 15.01; Sc 0.78 4.88 15.18; N -2.73 4.88 15.37; N 2.62 1.82 15.71; N -0.19 3.03 15.72; Sc 0.03 0.00 17.50; Al 2.81 1.63 17.55; Al -0.01 3.25 17.56; N 0.81 4.89 17.69; N -1.79 3.16 18.32; N 1.05 1.72 18.40; W 0.98 4.89 19.96; W 2.45 2.51 20.01; W -0.42 2.40 20.02; W -1.79 4.86 20.02; Pt 3.80 1.60 22.11; Pt 2.41 4.10 22.12; Pt -0.39 4.05 22.12; Pt 1.01 1.62 22.15"}}, "notes_on_the_results": {"doubts": ["With the film polarised upwards, the top electrode's plane 1, counted from the film, slid over the next by 1.6 Å, out of its crystal's stacking."]}, "run_times": ["r²SCAN+rVV10 relaxation of the film's bulk crystal in VASP (12 atoms): 1,844 s on 32 vCPUs (AMD EPYC).", "r²SCAN+rVV10, PBEsol, LDA, RPBE, TASK band edges of the film's bulk crystal in VASP (12 atoms): 82 s on 32 vCPUs (Intel Xeon).", "HSE06 band edges of the film's bulk crystal in VASP (12 atoms): 927 s on 32 vCPUs (AMD EPYC).", "r²SCAN+rVV10 Berry phases and PBEsol optical permittivity of the film's bulk crystal in VASP (12 atoms): 672 s on 32 vCPUs (AMD EPYC).", "r²SCAN+rVV10 relaxation of an electrode's bulk crystal in VASP (4 atoms): 309 s on 16 vCPUs (AMD EPYC).", "search for an interface's structure with the learned potential PET-MAD, 4 runs (44 atoms): 231 to 357 s each on 32 vCPUs (AMD EPYC, Intel Xeon).", "first relaxation of a capacitor with the learned potential PET-MAD, 13 runs (56 to 68 atoms): 10 to 23 s each on 8 vCPUs (AMD EPYC, Intel Xeon).", "r²SCAN+rVV10 relaxation of a capacitor in VASP, with steps from PET-MAD, 13 runs (56 to 68 atoms): 666 to 1,238 s each on 32 vCPUs (AMD EPYC, Intel Xeon).", "r²SCAN+rVV10 single point of a capacitor in VASP, with Bader charges by critic2, 3 runs (68 atoms): 420 to 491 s each on 32 vCPUs (AMD EPYC, Intel Xeon).", "PBEsol, LDA, RPBE single points of a capacitor in VASP, 3 runs (68 atoms): 345 to 508 s each on 32 vCPUs (AMD EPYC).", "PBEsol single point of a capacitor in VASP, 3 runs (68 atoms): 362 to 540 s each on 32 vCPUs (AMD EPYC, Intel Xeon).", "r²SCAN+rVV10 single point of a capacitor with spin in VASP, 3 runs (68 atoms): 1,112 to 1,286 s each on 32 vCPUs (AMD EPYC, Intel Xeon).", "TASK single point of a capacitor in VASP, 3 runs (68 atoms): 352 to 441 s each on 32 vCPUs (AMD EPYC, Intel Xeon).", "r²SCAN+rVV10 band edges and Berry phase of a crystal that repeats the film's middle in VASP, 3 runs (12 atoms): 93 to 129 s each on 32 vCPUs (AMD EPYC)."]}